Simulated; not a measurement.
{"step": "Cu(CH3CH(CH2)CH3)* → Cu(CH3C(CH2)CH3)* + H*", "abbreviations": {"CH3CH(CH2)CH3": "isobutyl, C4H9"}, "face": "θ-CuAl₂(101)", "about": "Part of a network of reactions for the thermal atomic layer deposition of CuAl2 on itself. The slab was cut from the crystal at rev-vdW-DF2's lattice (a = 6.044, c = 4.870 Å), and is 6.3 Å thick, with its lowest 42% of atoms held and Al and Cu outermost. In rev-vdW-DF2 its surface energy is 20% above that of the lowest face that was tried, (001), at chemical potentials midway between those of the film's equilibria with its two neighbouring solids. In rev-vdW-DF2's tests of this slab with Cl, CO and an adatom, a finer k-mesh than the energies' moved an energy of adsorption by up to 0.03 eV (2.5%), a wider cell (where the site was the same) by 0.01 eV (1.1%), and more held layers by 0.11 eV (10.4%), where the percentages are of those energies' mean size. By rev-vdW-DF2's static energies this ending would take up more Al even at the film's Al-poor limit, so a lone fragment here binds to a face that would probably be partly covered. The film is taken to be this form of the crystal, though it may grow in another, or be amorphous.", "method": "Plane-wave PAW DFT in our DFT code. rev-vdW-DF2 made the structures and vibrations, from starts that learned potentials proposed, and r²SCAN+rVV10, optB88-vdW and RPBE are single points on those structures. optB88-vdW is close kin to rev-vdW-DF2, so their agreement shows little, and RPBE has no dispersion, so it binds large fragments too weakly. A star marks what is adsorbed. Each fragment is alone in its cell on a clean face, where a film that grows is crowded and rough. Energies are electronic, with no zero-point energy unless they say so. The slab is Al48Cu24, with its lowest 30 atoms held, in a cell of 1.41 nm² by 25 Å, with a dipole correction. Its k-mesh is 2×2 shifted for structures and 3×3 shifted for energies, which are extrapolated from a Gaussian smearing of 0.2 eV. Each energy had a search for lower electronic states. rev-vdW-DF2's also tested for a magnet, and the other methods have spin only where it found one. Wavenumbers are with the slab held still, so by the reduced mass the stretch of a bond to one of its atoms is too low, by up to about half where that atom is much the lighter. Reactants and products are each at their lowest found, and apart, from runs that aren't among those timed here. Atoms count as bonded within 1.22 times the sum of their covalent radii plus 0.1 Å, and hollows of different stacking aren't told apart.", "search": "The learned potential PET-MAD began 18 scans and 40 guesses with the bonds half made, and refined the lowest, which it also tried at 24 other places. Another learned potential climbed from 32 copies of the lowest tops. DFT tried 4 of the lowest paths, and a lower one may exist. Moves between sites and conformers are taken to be faster than the step. One calculator jumped between all these structures, which is the likely cause of any warning on its trajectory's energy.", "known_errors": ["Against 15 barriers of small molecules on Ru, Rh, Ir and NiAl, derived from measurements (three are those of functionals that match molecular beams, one of them RPBE), the mean absolute error was 0.41 eV (46% of the mean size) in rev-vdW-DF2, 0.50 (55%) in r²SCAN+rVV10, 0.35 (39%) in optB88-vdW and 0.16 (18%) in RPBE. On average rev-vdW-DF2 put the 7 from the gas 0.56 eV (77%) too low, the 5 splittings on the surface 0.29 eV (31%) too low and the 3 recombinations 0.28 eV (22%) too high. In rev-vdW-DF2, 29 differences between them of over 0.2 eV (0.87 on average) were 58% off, and 86% had the right sign. So rev-vdW-DF2 missed our pass mark (0.2 eV and 25%, with differences under 50% off and 85% right in sign). RPBE met it. Trends between faces are barely tested. No measured case had a halogen, a precursor or a large ligand, or was on Mo or a silicide.", "In all 26 whole reactions that were checked against tabulated enthalpies (of metal halides, carbonyls and RuO₄), all four methods put the way from the gaseous precursor to the film too far uphill, by a mean 1.6 to 1.9 eV a molecule (47% to 57% of the mean size). Their spread doesn't show this error, and how it's shared among the steps is unknown.", "A random 162 steps were searched again on PET-MAD alone, about three times as hard and from another seed. In rev-vdW-DF2 its top was over 0.1 eV lower (about 14% of a typical barrier) in 24, and that much higher in 11. Only 10 of the lower ones were converged saddles that lead to the products, and those were at most 0.5 eV lower.", "As a test of the program alone, VASP made r²SCAN+rVV10 single points on the same structures for 1099 steps of smaller fragments without spin. Its barriers differed from our DFT code's by a mean 0.004 eV (0.6% of their mean size), and by at most 0.03."], "outcome": "The top is a saddle that was converged on DFT's forces, with a negative curvature along its mode. DFT relaxations from its two sides gave the structures before and after it. Those could stop at 0.05 eV/Å, so either may be a shelf and no true minimum.", "top_above_the_reactants_eV": {"rev-vdW-DF2": 0.82, "r²SCAN+rVV10": 0.89, "optB88-vdW": 0.86, "RPBE": 0.89, "range": "0.07 eV, 8% of their mean size (0.07 eV without RPBE)"}, "reaction_energy_eV": {"rev-vdW-DF2": 0.13, "r²SCAN+rVV10": 0.11, "optB88-vdW": 0.13, "RPBE": 0.06, "range": "0.07 eV, 65% of their mean size (0.02 eV without RPBE)", "signs": "agree"}, "rates": {"about": "By transition-state theory, at kT/h over the highest in free energy of the top and the two sides, with no tunnelling, diffusion or count of equivalent paths. Where two fragments meet, a constant is per site, and is to be multiplied by both coverages. The adsorbate's atoms vibrate harmonically on a rigid slab, with imaginary modes and those under 50 cm⁻¹ raised to that, which understates the entropy of what is loosely bound.", "°C": [200, 300, 400], "forward": {"rev-vdW-DF2_zero_point_change_to_the_top_eV": -0.15, "rev-vdW-DF2_prefactor_over_the_top_at_300_°C_per_s": "3.2e+12", "log10_rate_constant_per_s": {"rev-vdW-DF2": [5.4, 6.7, 7.6], "r²SCAN+rVV10": [4.6, 6.0, 7.0], "optB88-vdW": [4.9, 6.3, 7.3], "RPBE": [4.6, 6.0, 7.0], "range": [0.8, 0.7, 0.6], "range_without_RPBE": [0.8, 0.7, 0.6]}}, "backward": {"rev-vdW-DF2_zero_point_change_to_the_top_eV": -0.04, "rev-vdW-DF2_prefactor_over_the_top_at_300_°C_per_s": "1.1e+12", "log10_rate_constant_per_s": {"rev-vdW-DF2": [5.1, 6.4, 7.2], "r²SCAN+rVV10": [4.2, 5.5, 6.5], "optB88-vdW": [4.7, 6.0, 6.9], "RPBE": [3.6, 5.1, 6.1], "range": [1.5, 1.3, 1.1], "range_without_RPBE": [0.9, 0.9, 0.7]}}}, "in_rev-vdW-DF2": {"apart": {"Cu(CH3CH(CH2)CH3)*": "Cu to 5 Al and 1 Cu; C to 1 Al", "Cu(CH3C(CH2)CH3)*": "Cu to 5 Al and 1 Cu", "H*": "H to 1 Al and 1 Cu"}, "along_the_path": {"before": {"eV_against_the_top_on_the_structures_mesh": -0.81, "parting_C5–H6_Å": 1.11, "bonded": "Cu to 5 Al and 1 Cu; C to 1 Al"}, "top": {"eV_against_the_top_on_the_structures_mesh": 0.0, "parting_C5–H6_Å": 1.75, "bonded": "Cu to 5 Al and 1 Cu; C to 1 Al; H to 1 Al and 1 Cu"}, "after": {"eV_against_the_top_on_the_structures_mesh": -0.62, "parting_C5–H6_Å": 3.3, "bonded": "Cu to 5 Al and 1 Cu; H to 1 Al and 1 Cu"}}, "at_the_top": {"bonds_to_the_slab_Å": {"Cu1–Al(s)": [2.42, 2.45, 2.56, 2.62, 2.72], "Cu1–Cu(s)": [2.53], "C2–Al(s)": [2.44], "H6–Cu(s)": [1.76], "H6–Al(s)": [1.8]}, "own_bonds_Å": {"Cu1–C2": 2.17, "C2–C5": 1.44, "C5–C7": 1.5, "C5–C11": 1.5}, "bader_charge_e": -1.5, "bader_charges_e": {"Cu1": -0.84, "C2": -0.35, "C5": -0.04, "C7": 0.02, "C11": 0.03}, "work_function_eV": {"clean": 4.6, "with_it": 3.99}, "d_band_centre_of_the_bonded_atoms_when_clean_eV": -3.3, "largest_move_of_a_slab_atom_Å": 0.19, "wavenumbers_cm-1": "581i 52 77 88 102 126 153 163 190 222 241 305 384 407 565 660 795 838 903 926 965 1005 1019 1066 1250 1264 1301 1346 1358 1397 1413 1417 1436 1445 2903 2905 2909 2970 2976 3007 3016 3049", "structure_Å": "Cu1 0.00 0.00 0.37; C2 -0.95 -0.70 2.19; H3 -1.74 0.02 2.41; H4 0.05 -0.34 2.49; C5 -1.22 -2.06 2.57; H6 -1.44 -2.94 1.08; C7 -2.56 -2.40 3.16; H8 -3.38 -1.82 2.71; H9 -2.55 -2.15 4.24; H10 -2.79 -3.47 3.07; C11 -0.07 -2.92 3.00; H12 0.84 -2.71 2.42; H13 -0.29 -3.99 2.93; H14 0.16 -2.68 4.06; Al(s) 0.37 0.32 -2.00; Al(s) -1.65 1.76 -0.65; Al(s) 1.38 -2.10 -0.67; Cu(s) 2.44 0.19 -0.27; Al(s) 1.06 2.30 -0.01; Al(s) -1.90 -1.52 0.09; Cu(s) -0.68 -3.74 -0.30"}}, "run_times": ["a search for a fragment's poses with the learned potential PET-MAD (86 atoms): 1,155 s on 16 vCPUs (Intel Xeon).", "a search for a step's saddles with the learned potential PET-MAD (86 atoms): 992 s on 16 vCPUs (AMD EPYC).", "rev-vdW-DF2 search for a saddle and its ends in our DFT code, with the learned potential PET-MAD choosing the steps, 2 runs (86 atoms): 982 to 1,517 s each on 16 vCPUs (AMD EPYC).", "rev-vdW-DF2 relaxation of a slab in our DFT code (72 atoms): 53 s on 16 vCPUs (Intel Xeon).", "rev-vdW-DF2 single point on a slab in our DFT code, with a search for lower electronic states, 3 runs (72 to 86 atoms): 18 to 295 s each on 16 vCPUs (AMD EPYC, Intel Xeon).", "r²SCAN+rVV10 single point on a slab in our DFT code, with a search for lower electronic states, 2 runs (72 to 86 atoms): 134 to 322 s each on 16 vCPUs (AMD EPYC, Intel Xeon).", "optB88-vdW single point on a slab in our DFT code, with a search for lower electronic states, 2 runs (72 to 86 atoms): 32 to 101 s each on 16 vCPUs (Intel Xeon).", "RPBE single point on a slab in our DFT code, with a search for lower electronic states, 2 runs (72 to 86 atoms): 27 to 49 s each on 16 vCPUs (AMD EPYC).", "searches for saddles and their ends with a learned potential, and not DFT (86 atoms): 25 s on one shared H100.", "rev-vdW-DF2 force constants of an adsorbate by finite differences in our DFT code, 3 runs (86 atoms): 494 to 722 s each on 16 vCPUs (AMD EPYC, Intel Xeon)."]}